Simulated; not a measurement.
{"formula": "Hf2Zn2In", "space_group": "P4/mbm", "property": "optical response and colour of a metal", "method": {"name": "r²SCAN", "program": "dft", "known_error": "In our tests on 21 metals, its reflectance near 633 nm missed the measured one by 4 percentage points in the median, but by 19 to 28 in copper, TiN and AuAl₂, and in an earlier test by 38 in VN."}, "notes": ["The spectrum is that of independent particles, without local fields or spin–orbit coupling. The free electrons' damping isn't calculated, but taken as 0.1 eV. The transitions between bands are smeared by 0.1 eV, and their lifetimes, which would smooth peaks and dips, are left out.", "A reflectance is a flat surface's at normal incidence, and the colour is that of its mirror reflection in daylight. They and ε are means over polarisations. The film is free-standing and has that mean ε, and the sunlight is AM1.5G. The sphere is far smaller than the wavelength, and a value for a range is a mean over photon energy.", "The lowest plasmon is taken as the first energy at which ε₁ rises through zero with an ε₂ under 2, or under 5 if that zero is sharp. The strongest peak of energy loss can lie far higher. Over 8 eV ε₁ often grazes zero, so the plasmon can be many eV wide, and another zero could have counted. Its energy hasn't been tested against measurement."], "caution": "The crystal's structure or ground state is in some doubt; see the notes after the results.", "structure": {"cell": {"a": 7.355, "c": 3.405}, "sites": [["Hf", "4g", 0.177, 0.677, 0], ["Zn", "4h", 0.3813, 0.8813, 0.5], ["In", "2b", 0, 0, 0.5]], "relaxed_in": "r²SCAN", "starting_structure": "a calculated one from the Alexandria database"}, "values": {"unscreened_plasma_energy_of_free_electrons_eV": 2.95, "least_unscreened_plasma_energy_over_polarisations_eV": 2.51, "polarisation_of_plasmon_and_onset": "along c", "lowest_plasmon_eV": 15.08, "interband_onset_eV": null, "reflectance_percent": {"450 nm": 53, "550 nm": 52, "633 nm": 52, "650 nm": 52}, "permittivity_at_633_nm": {"ε1": 2.5, "ε2": 18}, "interband_ε2": {"0.5 eV": 20, "0.75 eV": 34, "1 eV": 42, "1.25 eV": 43, "1.5 eV": 33, "2 eV": 18, "3 eV": 17, "5 eV": 9.0}, "colour_CIELAB": {"L*": 77, "a*": 1, "b*": -1, "C*": 2}, "sunlight_absorbed_by_an_opaque_piece_percent": 44, "daylight_through_a_10_nm_film_percent": 23, "width_of_hyperbolic_range_eV": 0.0, "absorption_of_a_small_sphere_in_water_um2_per_um3": {"400 to 700 nm": 13, "700 to 1350 nm": 4.0}, "mean_interband_ε2_from_800_to_2500_nm": 36}, "ground_state": {"method": "r²SCAN", "program": "dft", "energy_above_hull_meV_per_atom": 49, "magnetic_order": "none"}, "notes_on_the_results": {"notes": ["The free electrons' plasma energy is 2.95 eV (2.5 across c and 3.7 along c). The plasmon is given for light polarised along c, where the crystal conducts best. That polarisation's ε₁ first rises through zero at 0.48 eV, but with an ε₂ of 31 that is too damped to count as a plasmon. The lowest zero that is sharp, or has little loss, is the plasmon at 15.08 eV.", "Up to 8 eV, the mean ε₂ of the transitions between bands has a local peak of 43 at 1.2 eV. For light polarised along c, the ε₂ of the transitions between bands is already over 1 at 0.3 eV, the lowest energy that is looked at, so no onset is given. A clear window, in which it stays under 1 just above the plasmon, is looked for only where the plasmon lies under 5 eV.", "At 633 nm, by axis, ε is 7.8 + 17i across c and −8.2 + 20i along c. Depending on the polarisation, it reflects 47% across c and 63% along c, a contrast of 16 points.", "The absorption of a small sphere of it in water has no strong, clear peak between 0.5 and 5 eV, but rises to 57 μm² per μm³ by 5 eV. The sphere's plasmon needs ε₁ near −3.5 and a small ε₂.", "From 1.31 eV to 2.42 eV, ε₁ is negative for one polarisation and positive for another, and that is the widest of several such stretches. But to count as hyperbolic it has to be larger in size than ε₂ in both, and no such range is 0.05 eV wide. Within that stretch it comes nearest at 1.92 eV, where ε is 7.0 + 17i across c and −8.7 + 21i along c.", "The remaining notes are on the crystal's structure and ground state.", "Started from a learned potential's guess instead, DFT relaxes the crystal into another form, with space group P4/mbm and 18.51 Å³ per atom, which is 34 meV per atom lower.", "The crystal lies 49 meV per atom above another structure of this formula, one from OQMD in space group Cmmm."]}, "run_times": {"this_property": ["r²SCAN single point with independent-particle optics (10 atoms, 350 k-points, 175-point k-mesh for the optics, 164 bands, k·p interpolation between the k-points): 2.7 min on 4 vCPUs (Intel Xeon)."]}}